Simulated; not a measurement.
{"formula": "Zr2CoZn3", "space_group": "R-3m", "property": "magnetic ground state among collinear orders", "method": {"name": "r²SCAN", "program": "dft", "known_error": "On metals of V to Ni other than oxides and halides in our tests, it told rightly whether a magnet has a net moment or is an antiferromagnet in 82 of 96, made strong magnets' net moments 14% too large on average, and gave moments to 13 of 22 that have no magnetic order. Its competing phases and elements may have used any of our builds. Put on one zero, their energies agreed within 0.13 meV per atom in nine of ten, but about one magnetic run in fifty ended in another state."}, "notes": ["The moments are spins alone, and a site's is that within a sphere whose radius is about 0.4 of its atom's shortest bond.", "The polarisation is averaged over about 0.1 eV.", "Moments that are too large can reverse the polarisation's sign, as they do in iron.", "r²SCAN puts the magnetic metals Cr, Fe and Co too low in energy beside many of their compounds, so one that has been made can seem unstable, most of all where that element is among its competing phases.", "In our tests r²SCAN made most magnetic metals' net moments too large, a few by over half. A weak moment can be several times too large, and even a large one may not be real."], "caution": "Some of these results are doubtful; see the notes after them.", "values": {"magnetic_order": "ferrimagnetic", "kind_of_order_is_decided_in_this_method": true, "net_moment_μB_per_formula_unit": 0.22, "magnetisation_T": 0.027, "site_moments_μB": {"Zr": 0.56, "Co": -1.73}, "spin_polarisation_at_fermi_level_percent": 1, "list_of_orders": [{"order": "parallel spins on Co with Zr opposed", "energy_meV_per_magnetic_atom": -135}, {"order": "parallel spins", "energy_meV_per_magnetic_atom": 0}, {"order": "spins opposed in none of the Co–Co pairs at 5.11 Å and all at 5.16 Å", "energy_meV_per_magnetic_atom": 0.8}, {"order": "spins opposed in 1/3 of the Co–Co pairs at 5.11 Å and 5/6 at 5.16 Å", "energy_meV_per_magnetic_atom": 23}]}, "structure": {"cell": {"a": 5.111, "c": 12.718}, "sites": [["Zr", "6c", 0, 0, 0.3744], ["Co", "3a", 0, 0, 0], ["Zn", "9d", 0.5, 0, 0.5]], "relaxed_in": "r²SCAN", "starting_structure": "a calculated one from the Alexandria database"}, "ground_state": {"method": "r²SCAN", "program": "dft", "energy_above_hull_meV_per_atom": 48}, "notes_on_the_results": {"notes": ["By their coarse meshes of k-points, the list's energies can be several meV off.", "This is the lowest state found from seven collinear starts. The list's distances and energies, per Co, are from rougher runs with fewer k-points, on the structure relaxed from parallel spins. With the two compared states relaxed and with the full k-points, the best other state whose large spins aren't parallel lies 134 meV per Co higher. The list leaves out further states, from +33 up."]}}